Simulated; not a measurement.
{"formula": "CoRh2Ir", "space_group": "I-4m2", "property": "plasma frequency and Fermi velocity", "method": {"name": "r²SCAN", "program": "The DFT code and BoltzTraP2 26.3.1", "known_error": "In our tests on 28 metals, its plasma frequencies missed the measured ones by 13% in the median and were mostly too high, most of all in the magnets Fe and FeSn, at 1.7 and 2.6 times the measured."}, "notes": ["BoltzTraP2 interpolated the bands from 330 irreducible k-points. The sums over the Fermi surface are at 300 K, without spin–orbit coupling. The plasma frequency is Drude's, unscreened. All electrons are taken to have one mean free path λ, which isn't calculated. Correlations that make electrons heavier are left out.", "These are the figures of the magnetic order that is given, and can change much with that order.", "The remaining notes are on the crystal's structure and ground state.", "r²SCAN puts the magnetic metals Cr, Fe and Co too low in energy beside many of their compounds, so one that has been made can seem unstable, most of all where that element is among its competing phases.", "r²SCAN can give a metal moments that are too large, or that the real one lacks, and can choose the wrong order."], "values": {"plasma_frequency_eV": 5.97, "rms_fermi_velocity_1e5_m_per_s": 4.96, "resistivity_times_mean_free_path_1e-16_ohm_m2": 7.42, "lowest_plasma_frequency_eV": 5.69, "highest_plasma_frequency_eV": 6.11, "resistivity_times_mean_free_path_along_best_axis_1e-16_ohm_m2": 7.41, "resistivity_times_mean_free_path_along_worst_axis_1e-16_ohm_m2": 7.46, "spin_polarisation_of_current_percent": -27}, "structure": {"cell": {"a": 3.792, "c": 7.413}, "sites": [["Co", "2a", 0, 0, 0], ["Rh", "2b", 0, 0, 0.5], ["Rh", "2c", 0, 0.5, 0.25], ["Ir", "2d", 0, 0.5, 0.75]], "relaxed_in": "r²SCAN", "starting_structure": "a calculated one from the Alexandria database"}, "ground_state": {"method": "r²SCAN", "program": "dft", "energy_above_hull_meV_per_atom": 28, "magnetic_order": "ferromagnetic"}, "notes_on_the_results": {"notes": ["The plasma frequency is 6.11 eV in the ab plane and 5.69 along c, with a root mean square of 5.97.", "The resistivity times λ is 7.41 × 10⁻¹⁶ Ω m² in the ab plane and 7.46 along c, with a harmonic mean of 7.42.", "The mean plasma frequency is 3.62 eV for the majority spin and 4.76 eV for the minority spin, which add in squares. In these sums the two spins have 0.27 and 0.47 states per eV and atom, with root-mean-square velocities of 5.00 and 4.94 × 10⁵ m/s. With one relaxation time, the current's spin polarisation is 27%, in favour of the minority spin."]}, "run_times": {"this_property": ["r²SCAN single point with band energies, 3 runs (4 atoms, 3,888 k-points, spin-polarised): from 17 s (bands at 163 k-points) to 20 s (bands at 330 k-points) on 16 vCPUs (Intel Xeon), summing to 56 s.", "BoltzTraP2, band interpolation and Boltzmann transport, 2 runs (4 atoms, 12 bands): 15 s (163 irreducible k-points) and 17 s (330 irreducible k-points) on 4 vCPUs (AMD EPYC).", "Together these used 17 vCPU-minutes."]}}